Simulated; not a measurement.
{"formula": "TlAsF6", "space_group": "R-3", "property": "infrared spectrum", "method": {"name": "r²SCAN, from the harmonic vibrations at Γ and the Born charges", "program": "dft", "known_error": "In our tests of r²SCAN on 200 measured infrared and Raman lines of 41 crystals, half of the frequencies were within 1.6% and nine in ten within 7%, soft ones worst, but no intensity was compared with a measurement."}, "notes": ["By symmetry, the optical modes are 3Ag + 3Eg, seen in Raman spectra alone; and 4Au + 4Eu, seen in infrared spectra alone.", "Only a few kinds of bond are examined in naming a mode's motion, so it may also stretch others.", "The lines are at their harmonic, transverse frequencies. Stability away from Γ wasn't calculated. Intensities are areas, averaged over directions and for a mole of the formula as it's written. A relative one has the largest as 100, and is null where symmetry forbids the line. Brackets give the direction of the field that is absorbed. Only the main shares of the kinetic energy are given.", "The values leave out spin–orbit coupling.", "The remaining notes are on the crystal's structure and ground state.", "Without spin–orbit coupling, the gap in r²SCAN of a halide of Tl or Pb is typically about 10% too narrow.", "With spin–orbit coupling a gap in r²SCAN is usually too narrow, so it needn't be nearer the real one than the gap without."], "structure": {"cell": {"a": 7.471, "c": 7.524}, "sites": [["Tl", "3a", 0, 0, 0], ["As", "3b", 0, 0, 0.5], ["F", "18f", 0.0585, 0.2118, 0.635]], "relaxed_in": "r²SCAN", "starting_structure": "a calculated one from the Materials Project"}, "values": {"infrared_active_lines": 8, "strongest_line_cm-1": 663, "its_intensity_km_per_mol": 759, "total_intensity_km_per_mol": 1711, "highest_polar_longitudinal_frequency_cm-1": 719, "lines": [{"frequency_cm-1": 46, "symmetry": "Eu (⊥ c)", "relative_intensity": 8, "raman_active": false, "kinetic_energy": "Tl 48%, F 33%, As 19%"}, {"frequency_cm-1": 59, "symmetry": "Au (∥ c)", "relative_intensity": 6, "raman_active": false, "kinetic_energy": "Tl 48%, F 35%, As 17%"}, {"frequency_cm-1": 71, "symmetry": "Ag", "relative_intensity": null, "raman_active": true, "kinetic_energy": "F 100%", "motion": "turns AsF₆ groups"}, {"frequency_cm-1": 79, "symmetry": "Eg", "relative_intensity": null, "raman_active": true, "kinetic_energy": "F 100%", "motion": "turns AsF₆ groups"}, {"frequency_cm-1": 235, "symmetry": "Au (∥ c)", "relative_intensity": 0, "raman_active": false, "kinetic_energy": "F 100%", "motion": "bends AsF₆ groups"}, {"frequency_cm-1": 240, "symmetry": "Eu (⊥ c)", "relative_intensity": 0, "raman_active": false, "kinetic_energy": "F 100%", "motion": "bends AsF₆ groups"}, {"frequency_cm-1": 357, "symmetry": "Ag", "relative_intensity": null, "raman_active": true, "kinetic_energy": "F 100%", "motion": "bends AsF₆ groups"}, {"frequency_cm-1": 360, "symmetry": "Eg", "relative_intensity": null, "raman_active": true, "kinetic_energy": "F 100%", "motion": "bends AsF₆ groups"}, {"frequency_cm-1": 369, "symmetry": "Eu (⊥ c)", "relative_intensity": 33, "raman_active": false, "kinetic_energy": "F 67%, As 33%", "motion": "bends AsF₆ groups"}, {"frequency_cm-1": 376, "symmetry": "Au (∥ c)", "relative_intensity": 26, "raman_active": false, "kinetic_energy": "F 64%, As 36%", "motion": "bends AsF₆ groups"}, {"frequency_cm-1": 554, "symmetry": "Eg", "relative_intensity": null, "raman_active": true, "kinetic_energy": "F 100%", "motion": "stretches As–F antisymmetrically"}, {"frequency_cm-1": 662, "symmetry": "Ag", "relative_intensity": null, "raman_active": true, "kinetic_energy": "F 100%", "motion": "stretches As–F symmetrically"}, {"frequency_cm-1": 663, "symmetry": "Eu (⊥ c)", "relative_intensity": 100, "raman_active": false, "kinetic_energy": "F 71%, As 29%", "motion": "stretches As–F antisymmetrically"}, {"frequency_cm-1": 665, "symmetry": "Au (∥ c)", "relative_intensity": 51, "raman_active": false, "kinetic_energy": "F 72%, As 28%", "motion": "stretches As–F antisymmetrically"}]}, "ground_state": {"method": "r²SCAN", "program": "dft", "energy_above_hull_meV_per_atom": 0, "magnetic_order": "none"}, "notes_on_the_results": {"notes": ["The Born charges, as means over directions and each element's atoms, are 1.68 for Tl, 4.16 for As and −0.97 for F. A line's dipole needn't follow from the mean Born charges, since their principal values run from −1.46 to −0.61 for F."]}, "run_times": {"this_property": ["r²SCAN DFPT Γ-point phonons, permittivity and Born charges with their ground state (8 atoms, 81 k-points, further k-points of its own for the field's response): 16 s on 16 vCPUs (AMD EPYC)."]}}